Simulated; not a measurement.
{"step": "HCO* → CO* + H*", "face": "RuAl(110)", "about": "Part of a network of reactions for the thermal atomic layer deposition of RuAl on itself. The slab was cut from the crystal at rev-vdW-DF2's lattice (a = 2.993 Å), and is 6.3 Å thick, with its lowest 50% of atoms held and Al and Ru outermost. In rev-vdW-DF2 its surface energy is 42% above that of the lowest face that was tried, (100), at chemical potentials midway between those of the film's equilibria with its two neighbouring solids. In rev-vdW-DF2's tests of this slab with Cl, CO and an adatom, a finer k-mesh than the energies' moved an energy of adsorption by up to 0.007 eV (0.4%), a wider cell (where the site was the same) by 0.01 eV (0.6%), and more held layers by 0.05 eV (2.7%), where the percentages are of those energies' mean size. The clean slab has no moment in rev-vdW-DF2, but r²SCAN+rVV10 has a magnetic state that is 1 meV an atom lower, which isn't used.", "method": "Plane-wave PAW DFT in our DFT code. rev-vdW-DF2 made the structures and vibrations, from starts that learned potentials proposed, and r²SCAN+rVV10, optB88-vdW and RPBE are single points on those structures. optB88-vdW is close kin to rev-vdW-DF2, so their agreement shows little, and RPBE has no dispersion, so it binds large fragments too weakly. A star marks what is adsorbed. Each fragment is alone in its cell on a clean face, where a film that grows is crowded and rough. Energies are electronic, with no zero-point energy unless they say so. The slab is Al32Ru32, with its lowest 32 atoms held, in a cell of 1.01 nm² by 22.5 Å, with a dipole correction. Its k-mesh is 2×2 shifted for structures and 3×3 for energies, which are extrapolated from a Gaussian smearing of 0.2 eV. Each energy had a search for lower electronic states. rev-vdW-DF2's also tested for a magnet, and the other methods have spin only where it found one. Wavenumbers are with the slab held still, so by the reduced mass the stretch of a bond to one of its atoms is too low, by up to about half where that atom is much the lighter. Reactants and products are each at their lowest found, and apart, from runs that aren't among those timed here. Atoms count as bonded within 1.22 times the sum of their covalent radii plus 0.1 Å, and hollows of different stacking aren't told apart.", "search": "The learned potential PET-MAD began 18 scans and 40 guesses with the bonds half made, and refined the lowest, which it also tried at 24 other places. Another learned potential climbed from 32 copies of the lowest tops. DFT tried 2 of the lowest paths, and a lower one may exist. Moves between sites and conformers are taken to be faster than the step. One calculator jumped between all these structures, which is the likely cause of any warning on its trajectory's energy.", "known_errors": ["Against 15 barriers of small molecules on Ru, Rh, Ir and NiAl, derived from measurements (three are those of functionals that match molecular beams, one of them RPBE), the mean absolute error was 0.41 eV (46% of the mean size) in rev-vdW-DF2, 0.50 (55%) in r²SCAN+rVV10, 0.35 (39%) in optB88-vdW and 0.16 (18%) in RPBE. On average rev-vdW-DF2 put the 7 from the gas 0.56 eV (77%) too low, the 5 splittings on the surface 0.29 eV (31%) too low and the 3 recombinations 0.28 eV (22%) too high. In rev-vdW-DF2, 29 differences between them of over 0.2 eV (0.87 on average) were 58% off, and 86% had the right sign. So rev-vdW-DF2 missed our pass mark (0.2 eV and 25%, with differences under 50% off and 85% right in sign). RPBE met it. Trends between faces are barely tested. No measured case had a halogen, a precursor or a large ligand, or was on Mo or a silicide.", "A random 162 steps were searched again on PET-MAD alone, about three times as hard and from another seed. In rev-vdW-DF2 its top was over 0.1 eV lower (about 14% of a typical barrier) in 24, and that much higher in 11. Only 10 of the lower ones were converged saddles that lead to the products, and those were at most 0.5 eV lower.", "As a test of the program alone, VASP made r²SCAN+rVV10 single points on the same structures for 1099 steps of smaller fragments without spin. Its barriers differed from our DFT code's by a mean 0.004 eV (0.6% of their mean size), and by at most 0.03."], "outcome": "The top is a saddle that was converged on DFT's forces, with a negative curvature along its mode. DFT relaxations from its two sides gave the structures before and after it. Those could stop at 0.05 eV/Å, so either may be a shelf and no true minimum.", "top_above_the_reactants_eV": {"rev-vdW-DF2": 0.52, "r²SCAN+rVV10": 0.55, "optB88-vdW": 0.57, "RPBE": 0.44, "range": "0.13 eV, 25% of their mean size (0.05 eV without RPBE)"}, "reaction_energy_eV": {"rev-vdW-DF2": -0.87, "r²SCAN+rVV10": -0.91, "optB88-vdW": -0.86, "RPBE": -1.16, "range": "0.30 eV, 32% of their mean size (0.05 eV without RPBE)", "signs": "agree"}, "rates": {"about": "By transition-state theory, at kT/h over the highest in free energy of the top and the two sides, with no tunnelling, diffusion or count of equivalent paths. Where two fragments meet, a constant is per site, and is to be multiplied by both coverages. The adsorbate's atoms vibrate harmonically on a rigid slab, with imaginary modes and those under 50 cm⁻¹ raised to that, which understates the entropy of what is loosely bound.", "°C": [200, 300, 400], "forward": {"rev-vdW-DF2_zero_point_change_to_the_top_eV": -0.12, "rev-vdW-DF2_prefactor_over_the_top_at_300_°C_per_s": "1.5e+13", "log10_rate_constant_per_s": {"rev-vdW-DF2": [8.9, 9.7, 10.3], "r²SCAN+rVV10": [8.5, 9.4, 10.0], "optB88-vdW": [8.3, 9.2, 9.8], "RPBE": [9.7, 10.3, 10.8], "range": [1.4, 1.1, 1.0], "range_without_RPBE": [0.6, 0.5, 0.5]}}, "backward": {"rev-vdW-DF2_zero_point_change_to_the_top_eV": -0.02, "rev-vdW-DF2_prefactor_over_the_top_at_300_°C_per_s": "1.0e+12", "log10_rate_constant_per_s": {"rev-vdW-DF2": [-2.6, 0.0, 1.8], "r²SCAN+rVV10": [-3.4, -0.7, 1.2], "optB88-vdW": [-3.0, -0.4, 1.5], "RPBE": [-4.9, -2.0, 0.1], "range": [2.3, 2.0, 1.7], "range_without_RPBE": [0.8, 0.7, 0.6]}}}, "in_rev-vdW-DF2": {"apart": {"HCO*": "C to 1 Al and 2 Ru; O to 1 Al and 1 Ru", "CO*": "C to 1 Ru", "H*": "H to 2 Ru"}, "along_the_path": {"before": {"eV_against_the_top_on_the_structures_mesh": -0.5, "parting_C1–H2_Å": 1.1, "bonded": "C to 1 Al and 2 Ru; O to 1 Al and 1 Ru"}, "top": {"eV_against_the_top_on_the_structures_mesh": 0.0, "parting_C1–H2_Å": 1.3, "bonded": "C to 1 Al and 2 Ru; H to 1 Ru; O to 1 Al"}, "after": {"eV_against_the_top_on_the_structures_mesh": -1.36, "parting_C1–H2_Å": 2.88, "bonded": "C to 2 Ru; H to 2 Ru"}}, "at_the_top": {"bonds_to_the_slab_Å": {"C1–Ru(s)": [2.0, 2.04], "C1–Al(s)": [2.23], "H2–Ru(s)": [1.8], "O3–Al(s)": [2.21]}, "own_bonds_Å": {"C1–H2": 1.3, "C1–O3": 1.26}, "bader_charge_e": -0.82, "bader_charges_e": {"C1": 0.32, "H2": -0.0, "O3": -1.14}, "work_function_eV": {"clean": 4.91, "with_it": 5.07}, "d_band_centre_of_the_bonded_atoms_when_clean_eV": -0.83, "largest_move_of_a_slab_atom_Å": 0.17, "wavenumbers_cm-1": "233i 125 247 310 379 562 983 1384 1680", "structure_Å": "C1 0.00 0.00 1.34; H2 0.02 1.22 1.79; O3 0.61 -0.84 2.06; Al(s) 1.44 -1.06 0.02; Ru(s) 0.41 1.46 0.05; Ru(s) -1.31 -0.89 0.06"}}, "run_times": ["a search for a fragment's poses with the learned potential PET-MAD (67 atoms): 141 s on 16 vCPUs (Intel Xeon).", "a search for a step's saddles with the learned potential PET-MAD (67 atoms): 846 s on 16 vCPUs (AMD EPYC).", "rev-vdW-DF2 search for a saddle and its ends in our DFT code, with the learned potential PET-MAD choosing the steps, 2 runs (67 atoms): 240 to 922 s each on 16 vCPUs (AMD EPYC, Intel Xeon).", "rev-vdW-DF2 relaxation of a slab in our DFT code (64 atoms): 22 s on 16 vCPUs (AMD EPYC).", "rev-vdW-DF2 single point on a slab in our DFT code, with a search for lower electronic states, 3 runs (64 to 67 atoms): 40 to 566 s each on 16 vCPUs (Intel Xeon).", "r²SCAN+rVV10 single point on a slab in our DFT code, with a search for lower electronic states, 2 runs (64 to 67 atoms): 60 to 93 s each on 16 vCPUs (AMD EPYC).", "optB88-vdW single point on a slab in our DFT code, with a search for lower electronic states, 2 runs (64 to 67 atoms): 44 to 61 s each on 16 vCPUs (AMD EPYC, Intel Xeon).", "RPBE single point on a slab in our DFT code, with a search for lower electronic states, 2 runs (64 to 67 atoms): 22 to 28 s each on 16 vCPUs (AMD EPYC, Intel Xeon).", "searches for saddles and their ends with a learned potential, and not DFT (67 atoms): 13 s on one shared H100.", "rev-vdW-DF2 force constants of an adsorbate by finite differences in our DFT code (67 atoms): 364 s on 16 vCPUs (Intel Xeon)."]}